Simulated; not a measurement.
{"formula": "MgTa5C6", "space_group": "C2/m", "property": "electric field gradients and quadrupole couplings", "method": {"name": "r²SCAN", "program": "dft", "known_error": "In our tests on 74 crystals, 83 quadrupole couplings of various elements lay typically 10% from the measured ones, and within 25% four times in five, though small ones can be far off."}, "notes": ["The gradients are for atoms at rest. Vzz is the tensor's principal value of largest size. A coupling is the size of eQVzz/h, for the isotope's tabulated quadrupole moment Q (Stone, IAEA, INDC(NDS)-0833, 2021). A site's number counts its element's sites in the structure's order.", "Spin–orbit coupling is left out, which can move the gradients at and beside Ta. In our tests it moved some heavy elements' by next to nothing, and Bi's in Bi₂Se₃ by over half."], "caution": "Some of these results are doubtful; see the notes after them.", "values": {"sites": {"Mg": {"Vzz_1e21_V_per_m2": -0.06, "asymmetry": 0.15, "Vzz_axis": "at 14° to its shortest bond (to C)", "isotope": "25Mg", "quadrupole_coupling_size_MHz": 0.291, "highest_NQR_line_MHz": 0.087}, "Ta1": {"Vzz_1e21_V_per_m2": 6.6, "asymmetry": 0.83, "isotope": "181Ta", "quadrupole_coupling_size_MHz": 506, "highest_NQR_line_MHz": 100}, "Ta2": {"Vzz_1e21_V_per_m2": 3.15, "asymmetry": 0.2, "isotope": "181Ta", "quadrupole_coupling_size_MHz": 241, "highest_NQR_line_MHz": 51.5}, "Ta3": {"Vzz_1e21_V_per_m2": 5.26, "asymmetry": 0.36, "isotope": "181Ta", "quadrupole_coupling_size_MHz": 404, "highest_NQR_line_MHz": 85.3}, "C1": {"Vzz_1e21_V_per_m2": 0.18, "asymmetry": 0.94}, "C2": {"Vzz_1e21_V_per_m2": -0.11, "asymmetry": 0.5}}}, "structure": {"cell": {"a": 5.462, "b": 9.455, "c": 5.463, "beta": 109.48}, "sites": [["Mg", "2a", 0, 0, 0], ["Ta", "2d", 0, 0.5, 0.5], ["Ta", "4g", 0, 0.3336, 0], ["Ta", "4h", 0, 0.1622, 0.5], ["C", "4i", 0.2526, 0, 0.7498], ["C", "8j", 0.2466, 0.3317, 0.7457]], "relaxed_in": "r²SCAN", "starting_structure": "a calculated one from the Alexandria database"}, "ground_state": {"method": "r²SCAN", "program": "dft", "energy_above_hull_meV_per_atom": 0, "magnetic_order": "none"}, "notes_on_the_results": {"notes": ["At Ta1, Ta2, Ta3, C1 and C2, a coarser mesh of k-points may change the gradient by up to a quarter, or by 0.04 × 10²¹ V/m² where it is small.", "Where the asymmetry is near 1, Vzz's sign and axis say little."]}, "run_times": {"this_property": ["r²SCAN single point with electric field gradients, 2 runs (12 atoms): 11 s (9×9×9 k-mesh) and 16 s (1,584 k-points) on 16 vCPUs (AMD EPYC)."]}}